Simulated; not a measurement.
{"material": "amorphous SiO₂/largely crystalline HfO₂ with an oxide layer of 50% La and 50% Na, at 10.9×10¹⁴ cations/cm²", "family": "thinner and thicker dipole layers between amorphous silica and largely crystalline hafnia", "design": {"dopant": "Na", "codopant": "La", "share": 50, "cations": 12}, "added_cations_1e14_per_cm2": {"La": 5.44, "Na": 5.44}, "method": "Learned potentials made this structure. NEP89 quenched the two films, and PET-MAD relaxed them, and then, with every mass set to 25 u, melted the middle of the stack at 5000 K, held it at 3200 K for 4.5 ps, cooled it to 1400 K in 9 ps and then to 100 K, and relaxed it. r²SCAN at 500 eV (PAW, Γ point, dipole correction) then relaxed it for up to 12 steps, towards 0.12 eV/Å. Atoms tagged 0 stayed where the potentials put them, and those tagged 2 moved as one body. The undoped stacks' and crystalline oxides' values were calculated beforehand in the DFT code, with the same PAW files. A threshold shift is the vacuum step of a blank, which is the same stack with a layer of HfO₂, less this stack's. The blank's layer has as many cations as this one. What HSE06 adds to the blank is taken from a blank with eight. No cell was tested for whether bonds still join the silica to the hafnia.", "check_against_measurements": "At this dose the method failed its check. With La, Al and Y, mean shifts from the blank were 0.37 V off, where predicting no shift gives 0.29, though the three came out in the measured order. From the stack with no layer, which wasn't the check's zero, they were 0.20 V off. The measured values were interpolated or scaled from other doses, and the other elements and quantities are unchecked at this one. Measured with La alone, in other stacks: −55 mV for each 10¹⁴/cm² (Suarez-Segovia et al., IEEE Electron Device Letters), and −0.35 V from a cap of unknown dose (Sato et al., VLSI Symposium 2008). No measured shift was compared for Na.", "limits": "There is no silicon channel, gate metal or fixed charge, and the layer was put at the interface by hand. The potentials have no explicit long-range electrostatics. PET-MAD's energies favour large dipoles more than r²SCAN's do, so it probably exaggerates differences between layers. The slab's free faces can set its gap. The melt's height is fixed by an assumed volume for each oxide, which the added thickness mostly repeats.", "note": "This is one small glass. Its step scatters from glass to glass by 0.6 to 1.2 V, depending on the layer, so only the mean of many is a prediction. A state's shares are as the DFT code divides it among the atoms, and another division would give other shares.", "zero_of_the_shifts": "The blank only adds HfO₂ to HfO₂, which should shift nothing, yet its vacuum step lies 0.41 ± 0.05 V from that of the stack with no layer, for an unknown cause. So the zero of these shifts is unsure by about that much, and those from the blank were mostly more negative than the measured ones.", "threshold_shift_of_all_cells_V": {"mean": -1.613, "standard_error": 0.081, "cells": 126, "mean_from_the_stack_with_no_layer": -1.198}, "r2SCAN": {"vacuum_step_hafnia_less_silica_eV": 0.672, "slab_gap_eV": 3.722, "highest_filled_state_shares": {"O": 0.95, "Si": 0.0, "Hf": 0.04, "Na": 0.0, "La": 0.01}, "lowest_empty_state_shares": {"O": 0.66, "Si": 0.29, "Hf": 0.0, "Na": 0.05, "La": 0.0}, "threshold_shift_V": -1.234, "largest_force_left_eV_per_angstrom": 0.336, "dopants": {"La": {"effective_coordination_number": 5.14, "oxygen_bond_angstrom": 2.409, "share_of_its_oxygens_on_Si": 0.38, "share_of_its_oxygens_on_Hf": 0.69}, "Na": {"effective_coordination_number": 4.77, "oxygen_bond_angstrom": 2.383, "share_of_its_oxygens_on_Si": 0.81, "share_of_its_oxygens_on_Hf": 0.26}}, "Si_O_Si_bridges": 41, "oxygens_on_one_Si": 14, "O_O_bonds": 0}, "structure_from_the_learned_potentials": {"cell_angstrom": [10.5, 10.5, 30.0], "elements": "O O Si Si Si O O O Si O O Si O O Si O Si O Si Si O O O O O Si O Si O O O O Si O Si Si O O Si O O O O Si O O O O O O Si O O Si O O O O O O Si O Si O Si Si O O O Si Si O O O O O O O Hf O O Hf O Hf O Hf Hf O Hf O Hf Hf O O Hf O O O Hf O O O O O O Hf O O Hf O O Hf O O Hf O Hf O Hf O Hf Hf Hf O Hf O Hf O O O Hf O O O O O O O O O Hf O O Hf Na Na La Na La O Na O O O O O Na O O Na O O La La La La O O", "tags": "111000111001100110111010000111100000001000100111101011110011111010111000221111211121221112211211222122211221112111112111122122111212121122111112111111111111111111111111", "positions_angstrom": [[4.667, 9.763, 10.863], [9.478, 0.576, 10.707], [4.084, 6.528, 11.704], [5.177, 0.056, 6.863], [10.236, 8.836, 7.249], [8.065, 0.122, 8.562], [10.399, 1.851, 12.694], [2.205, 10.087, 10.228], [7.762, 0.823, 14.626], [1.141, 4.42, 7.643], [4.697, 5.555, 5.683], [1.104, 2.777, 11.956], [6.386, 1.268, 10.576], [2.021, 5.082, 5.278], [1.091, 3.98, 6.076], [3.116, 7.803, 11.292], [7.829, 6.719, 15.843], [6.965, 6.523, 6.826], [9.002, 9.951, 9.664], [4.826, 4.719, 9.514], [1.14, 6.272, 9.392], [5.476, 10.496, 8.426], [8.379, 6.62, 9.326], [4.266, 1.364, 6.464], [8.49, 2.088, 6.834], [3.159, 6.142, 5.808], [2.283, 10.496, 5.493], [5.141, 0.517, 9.938], [3.141, 5.343, 12.177], [1.407, 2.163, 10.455], [7.37, 6.741, 11.734], [9.384, 10.019, 6.453], [2.674, 8.983, 6.006], [4.204, 9.258, 6.584], [2.622, 1.268, 6.476], [8.585, 3.684, 6.49], [8.774, 4.814, 7.67], [2.877, 6.382, 7.396], [2.348, 1.106, 9.654], [6.706, 0.15, 6.257], [2.934, 7.616, 5.124], [1.292, 8.655, 6.838], [8.201, 0.456, 13.073], [8.154, 0.487, 6.984], [1.854, 2.555, 5.898], [8.061, 8.917, 10.449], [3.247, 4.496, 9.178], [4.867, 4.064, 17.79], [5.729, 3.783, 10.479], [9.471, 7.399, 7.056], [6.402, 2.659, 11.47], [7.084, 4.106, 5.899], [8.378, 10.115, 15.547], [8.974, 1.393, 12.01], [8.084, 2.733, 11.646], [7.141, 7.354, 14.433], [10.009, 3.853, 5.643], [5.543, 4.683, 8.046], [2.702, 9.93, 12.876], [9.841, 7.422, 11.688], [8.494, 7.395, 10.807], [5.654, 2.483, 12.848], [3.123, 9.442, 11.457], [2.164, 1.002, 8.036], [6.664, 6.414, 13.149], [2.068, 5.464, 8.459], [2.271, 2.592, 13.076], [3.896, 1.561, 9.874], [5.122, 6.921, 12.877], [8.352, 6.4, 7.689], [6.032, 5.204, 6.573], [10.206, 9.215, 8.83], [9.413, 3.326, 23.231], [1.907, 10.186, 22.612], [10.433, 8.401, 17.42], [6.917, 4.884, 13.48], [0.583, 1.355, 16.868], [2.026, 6.971, 19.108], [3.35, 8.587, 23.061], [4.688, 6.739, 19.318], [7.724, 4.353, 21.307], [9.99, 10.17, 16.766], [9.991, 8.67, 24.876], [5.969, 3.705, 22.109], [1.938, 1.591, 24.537], [3.118, 1.55, 22.874], [1.292, 1.612, 14.831], [5.083, 5.778, 22.046], [3.408, 8.543, 19.206], [4.167, 3.368, 23.027], [8.724, 1.407, 23.026], [8.85, 8.299, 19.152], [2.027, 10.136, 19.213], [6.848, 4.742, 23.771], [6.067, 10.38, 21.81], [5.261, 1.301, 17.821], [9.804, 7.02, 22.99], [7.25, 7.733, 24.802], [5.975, 6.606, 23.85], [2.315, 3.35, 19.079], [9.918, 10.161, 22.736], [1.542, 3.542, 22.737], [2.018, 8.638, 24.691], [6.879, 2.08, 22.824], [0.467, 10.152, 14.894], [0.664, 6.913, 24.451], [1.761, 6.802, 22.752], [10.173, 1.664, 21.099], [6.029, 7.37, 20.798], [2.376, 5.122, 20.965], [1.93, 5.017, 24.76], [0.838, 0.016, 20.922], [10.202, 5.109, 21.302], [9.964, 6.519, 19.148], [5.946, 2.78, 18.964], [4.962, 3.915, 20.312], [8.757, 5.23, 22.992], [5.866, 1.474, 20.614], [0.979, 3.376, 20.64], [0.552, 4.266, 11.986], [0.96, 6.857, 20.786], [3.061, 5.163, 23.052], [0.55, 3.375, 24.431], [9.39, 6.512, 15.456], [8.42, 8.529, 23.397], [9.933, 1.41, 24.719], [2.314, 4.694, 13.972], [5.076, 9.212, 20.204], [8.557, 10.132, 18.278], [7.417, 10.323, 23.395], [3.543, 4.984, 19.176], [9.954, 5.2, 24.772], [7.537, 6.727, 19.61], [5.434, 8.378, 22.614], [7.468, 6.874, 22.385], [2.725, 8.264, 21.178], [3.979, 6.753, 24.112], [4.345, 0.01, 23.299], [4.251, 8.702, 17.356], [10.32, 3.878, 19.019], [8.72, 4.914, 19.671], [2.282, 1.634, 21.056], [3.041, 1.476, 15.556], [0.725, 10.26, 24.325], [10.013, 4.662, 9.815], [4.303, 0.776, 13.671], [6.31, 9.911, 17.073], [4.128, 8.03, 8.938], [4.779, 6.366, 16.534], [8.284, 2.295, 15.039], [9.387, 2.926, 17.102], [2.867, 5.571, 17.278], [7.695, 3.556, 18.566], [0.941, 3.62, 15.129], [6.188, 0.723, 14.997], [4.841, 6.202, 10.251], [9.24, 4.132, 13.749], [7.55, 7.77, 17.066], [10.409, 8.69, 20.463], [1.244, 6.35, 11.461], [1.472, 6.474, 14.395], [4.04, 4.769, 14.871], [0.718, 6.12, 17.128], [5.953, 3.382, 15.017], [2.854, 1.487, 17.867], [10.487, 8.115, 13.895], [6.972, 5.38, 16.175], [7.534, 9.07, 20.93]]}, "structure_after_r2SCAN": {"cell_angstrom": [10.5, 10.5, 30.0], "elements": "O O Si Si Si O O O Si O O Si O O Si O Si O Si Si O O O O O Si O Si O O O O Si O Si Si O O Si O O O O Si O O O O O O Si O O Si O O O O O O Si O Si O Si Si O O O Si Si O O O O O O O Hf O O Hf O Hf O Hf Hf O Hf O Hf Hf O O Hf O O O Hf O O O O O O Hf O O Hf O O Hf O O Hf O Hf O Hf O Hf Hf Hf O Hf O Hf O O O Hf O O O O O O O O O Hf O O Hf Na Na La Na La O Na O O O O O Na O O Na O O La La La La O O", "tags": "111000111001100110111010000111100000001000100111101011110011111010111000221111211121221112211211222122211221112111112111122122111212121122111112111111111111111111111111", "positions_angstrom": [[4.653, 9.845, 10.938], [9.515, 0.634, 10.633], [4.092, 6.545, 11.58], [5.177, 0.056, 6.863], [10.236, 8.836, 7.249], [8.065, 0.122, 8.562], [10.394, 1.978, 12.57], [2.204, 10.127, 10.247], [7.828, 0.88, 14.495], [1.141, 4.42, 7.643], [4.697, 5.555, 5.683], [1.082, 2.853, 11.804], [6.389, 1.311, 10.526], [2.021, 5.082, 5.278], [1.091, 3.98, 6.076], [3.11, 7.809, 11.156], [7.752, 6.745, 15.76], [6.965, 6.523, 6.826], [9.013, 9.969, 9.658], [4.821, 4.746, 9.498], [1.164, 6.348, 9.341], [5.476, 10.496, 8.426], [8.351, 6.645, 9.323], [4.266, 1.364, 6.464], [8.49, 2.088, 6.834], [3.159, 6.142, 5.808], [2.283, 10.496, 5.493], [5.141, 0.539, 9.933], [3.165, 5.324, 11.949], [1.373, 2.211, 10.322], [7.338, 6.846, 11.747], [9.384, 10.019, 6.453], [2.674, 8.983, 6.006], [4.204, 9.258, 6.584], [2.622, 1.268, 6.476], [8.585, 3.684, 6.49], [8.774, 4.814, 7.67], [2.877, 6.382, 7.396], [2.356, 1.134, 9.636], [6.706, 0.15, 6.257], [2.934, 7.616, 5.124], [1.292, 8.655, 6.838], [8.286, 0.461, 12.966], [8.154, 0.487, 6.984], [1.854, 2.555, 5.898], [8.064, 8.959, 10.452], [3.242, 4.506, 9.164], [4.632, 3.655, 17.437], [5.725, 3.827, 10.462], [9.471, 7.399, 7.056], [6.393, 2.693, 11.439], [7.084, 4.106, 5.899], [8.481, 10.362, 15.598], [8.988, 1.46, 11.925], [8.069, 2.783, 11.579], [6.937, 7.482, 14.454], [10.009, 3.853, 5.643], [5.543, 4.683, 8.046], [2.617, 9.719, 12.901], [9.856, 7.452, 11.639], [8.489, 7.438, 10.816], [5.623, 2.51, 12.794], [3.115, 9.425, 11.44], [2.164, 1.002, 8.036], [6.602, 6.501, 13.142], [2.068, 5.464, 8.459], [2.287, 2.61, 12.866], [3.897, 1.585, 9.85], [5.046, 6.968, 12.812], [8.352, 6.4, 7.689], [6.032, 5.204, 6.573], [10.206, 9.215, 8.83], [9.207, 3.302, 22.819], [1.701, 10.163, 22.2], [10.973, 8.332, 16.157], [6.866, 4.982, 13.491], [0.686, 1.394, 16.657], [1.789, 7.039, 18.632], [3.144, 8.563, 22.648], [4.464, 6.669, 18.844], [7.545, 4.312, 20.901], [10.254, 10.102, 16.576], [9.786, 8.646, 24.463], [5.787, 3.71, 21.752], [1.732, 1.568, 24.125], [2.913, 1.526, 22.462], [1.271, 1.756, 14.672], [4.841, 5.754, 21.643], [3.204, 8.496, 18.778], [3.961, 3.345, 22.614], [8.518, 1.383, 22.614], [8.612, 8.28, 19.077], [1.768, 10.058, 18.769], [6.642, 4.719, 23.359], [5.83, 10.324, 21.443], [5.475, 1.208, 17.355], [9.598, 6.996, 22.577], [7.044, 7.709, 24.39], [5.769, 6.583, 23.438], [2.168, 3.264, 18.693], [9.712, 10.138, 22.323], [1.337, 3.518, 22.325], [1.813, 8.614, 24.278], [6.66, 1.99, 22.235], [0.358, 10.465, 14.544], [0.458, 6.889, 24.038], [1.555, 6.778, 22.34], [9.955, 1.677, 20.688], [5.742, 7.273, 20.394], [2.227, 5.083, 20.507], [1.724, 4.993, 24.348], [0.591, 0.009, 20.494], [10.004, 5.092, 20.883], [9.749, 6.602, 18.743], [5.908, 2.635, 18.652], [4.927, 3.899, 19.914], [8.552, 5.206, 22.579], [5.443, 1.286, 20.143], [0.81, 3.362, 20.211], [0.577, 4.35, 11.842], [0.824, 6.807, 20.35], [2.855, 5.139, 22.639], [0.344, 3.351, 24.019], [9.197, 6.274, 15.218], [8.214, 8.506, 22.985], [9.728, 1.386, 24.306], [2.352, 4.674, 13.744], [4.953, 9.104, 19.736], [9.064, 10.019, 18.212], [7.211, 10.299, 22.982], [3.469, 4.82, 18.739], [9.748, 5.177, 24.36], [7.284, 6.632, 19.294], [5.228, 8.354, 22.201], [7.245, 6.838, 21.986], [2.632, 8.19, 20.756], [3.774, 6.729, 23.7], [4.14, -0.013, 22.886], [4.064, 8.802, 16.935], [10.223, 3.997, 18.578], [8.541, 4.926, 19.268], [2.068, 1.587, 20.642], [3.074, 1.562, 15.315], [0.52, 10.236, 23.912], [9.951, 4.803, 9.826], [4.281, 0.773, 13.52], [6.259, 9.776, 16.655], [3.708, 8.023, 8.906], [4.493, 6.554, 16.013], [8.224, 2.413, 14.816], [9.334, 2.76, 16.901], [2.806, 5.483, 16.916], [7.612, 3.469, 18.202], [0.9, 3.757, 14.919], [6.248, 0.621, 14.712], [4.873, 6.267, 10.142], [9.179, 4.352, 13.662], [7.806, 7.887, 16.951], [10.292, 8.59, 20.275], [1.23, 6.401, 11.408], [1.705, 6.484, 14.224], [4.074, 4.717, 14.603], [0.585, 5.963, 16.723], [5.918, 3.35, 15.028], [2.973, 1.42, 17.598], [10.939, 8.326, 13.774], [6.684, 5.594, 16.216], [7.384, 9.029, 20.621]]}, "run_times": ["melt and quench of 2 cells with the learned potential PET-MAD, 64 runs (168 atoms): 3,001 to 10,819 s each on 4 vCPUs (AMD EPYC, Intel Xeon).", "r²SCAN relaxation, 126 runs (168 atoms): 140 to 1,086 s each on 16 vCPUs (AMD EPYC, Intel Xeon).", "HSE06 single point, 4 runs (168 atoms): 629 to 934 s each on 16 vCPUs (AMD EPYC, Intel Xeon)."]}